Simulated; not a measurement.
{"formula": "Cr2MnGa", "space_group": "Imm2", "property": "relaxed structure and formation energy", "method": {"name": "r²SCAN", "program": "dft", "known_error": "On magnetic metals in our tests, it missed measured formation enthalpies by 0.08 eV per atom and volumes by 2% on average. Its competing phases and elements may have used any of our builds. Put on one zero, their energies agreed within 0.13 meV per atom in nine of ten, but about one magnetic run in fifty ended in another state."}, "notes": ["A learned potential took the relaxation's first steps, and DFT finished it. No distortion of lower symmetry was looked for, except any that an order of spins or orbitals brings, so the crystal may be unstable against one.", "The hull is built from a list of measured and predicted phases of these elements, in the same method. Most of those were relaxed by a learned potential and then loosely by DFT, which in a few left the potential's cell as it was.", "In our tests the cohesive energies of 22 transition metals missed by 0.4 eV per atom on average, and a compound carries its elements' errors in proportion.", "The states at the Fermi level are averaged over about 0.1 eV.", "A label such as Cr1 counts that element's sites, in the structure's order.", "Our list of phases has no other structure of this formula, so none was compared.", "r²SCAN puts the magnetic metals Cr, Fe and Co too low in energy beside many of their compounds, so one that has been made can seem unstable, most of all where that element is among its competing phases. In our tests, the formation energies of CoSb, Co₂P, Zr₂Co, HfCo₂, FeGe, FeSi and Cr₃Si lay about 0.1 to 0.2 eV per atom above measured ones, but those of Pt's alloys with Cr or Fe (CrPt₃, FePt, FePt₃ and Fe₃Pt) lay about as far below.", "r²SCAN can give a metal moments that are too large, or that the real one lacks, and can choose the wrong order.", "r²SCAN's large moments on Cr made several metals' volumes over 5% too large in our tests."], "caution": "Some of these results are doubtful; see the notes after them.", "values": {"formation_energy_eV_per_atom": -0.074, "energy_above_hull_meV_per_atom": 44, "cohesive_energy_eV_per_atom": 3.33, "band_gap_eV": 0.0, "states_at_fermi_level_per_eV_per_atom": 0.48, "unenhanced_sommerfeld_coefficient_mJ_per_K2_per_mol_of_atoms": 1.13, "density_g_per_cm3": 6.76, "volume_Å3_per_atom": 14.05, "magnetic_order": "antiferromagnetic", "kind_of_order_is_decided_in_this_method": false, "net_moment_μB_per_formula_unit": 0.0, "dimensions_of_bonding": 3, "is_polar": true, "nearest_neighbours_Å": {"Cr–Cr": 2.59, "Cr–Mn": 2.6, "Cr–Ga": 2.64}, "neighbours": {"Cr1": "4 Cr (2 at 2.59 and 2 at 3.02 Å), 4 Mn at 2.64 Å and 4 Ga (2 at 2.69 and 2 at 2.93 Å)", "Cr2": "4 Cr (2 at 2.59 and 2 at 3.02 Å), 4 Mn (2 at 2.60 and 2 at 3.01 Å) and 4 Ga at 2.64 Å", "Mn": "8 Cr (2 at 2.60, 4 at 2.64 and 2 at 3.01 Å) and 4 Ga (2 at 2.64 and 2 at 2.98 Å)", "Ga": "8 Cr (4 at 2.64, 2 at 2.69 and 2 at 2.93 Å) and 4 Mn (2 at 2.64 and 2 at 2.98 Å)"}, "shortest_distances_of_other_pairs_Å": {"Mn–Mn": 3.15, "Ga–Ga": 3.15}, "lowest_mixture_of_other_formulas": [{"formula": "MnGa", "space_group": "P4/mmm", "share_of_atoms": 0.5, "formation_energy_eV_per_atom": -0.236, "structure_is_from": "the Materials Project"}, {"formula": "Cr", "share_of_atoms": 0.5}], "energy_above_that_mixture_meV_per_atom": 44}, "structure": {"cell": {"a": 3.153, "b": 4.228, "c": 8.432}, "sites": [["Cr", "2a", 0, 0, 0], ["Cr", "2b", 0, 0.5, 0.2558], ["Mn", "2a", 0, 0, 0.51], ["Ga", "2b", 0, 0.5, 0.7591]], "relaxed_in": "r²SCAN", "before_relaxation": {"source": "a calculated one from the Open Quantum Materials Database", "space_group": "F-43m", "cell": {"a": 5.821}, "sites": [["Cr", "4a", 0, 0, 0], ["Cr", "4c", 0.25, 0.25, 0.25], ["Mn", "4b", 0.5, 0.5, 0.5], ["Ga", "4d", 0.75, 0.75, 0.75]]}}, "notes_on_the_results": {"notes": ["The crystal's relaxation began in space group F-43m with 4 atoms in the primitive cell, and didn't keep that symmetry.", "The formation energy is relative to antiferromagnetic bcc Cr, antiferromagnetic δ-Mn (lower in r²SCAN than its usual form) and α-Ga.", "The magnetic order is undecided, since the runs disagree on how the lowest states rank."]}, "run_times": {"relaxation_and_ground_state": ["The learned potential PET-OMat, first guess at the structure, which DFT may not use (4 atoms): 7 s on 4 vCPUs (AMD EPYC).", "r²SCAN single point, 3 runs (4 atoms, spin-polarised): from 30 s (6×6×6 k-mesh) to 49 s (9×9×9 k-mesh, light settings) on 4 vCPUs (AMD EPYC), summing to 1.9 min.", "r²SCAN relaxation, 3 runs (4 atoms, spin-polarised): from 11 s (8×8×8 k-mesh, 6 steps) to 14 s (9×9×9 k-mesh, 7 steps) on 4 vCPUs (AMD EPYC), summing to 37 s.", "r²SCAN relaxation, 5 runs (spin-polarised): from 10 s (4 atoms, 16×16×16 k-mesh, 4 steps) to 26 s (8 atoms, 360 k-points, 14 steps) on 16 vCPUs (AMD EPYC), summing to 86 s.", "r²SCAN single point, 25 runs (spin-polarised, light settings): from 4 s (4 atoms, 8×8×8 k-mesh) to 21 s (8 atoms, 256 k-points) on 4 vCPUs (AMD EPYC), summing to 4.4 min.", "r²SCAN single point (8 atoms, 780 k-points, spin-polarised): 14 s on 16 vCPUs (AMD EPYC).", "r²SCAN single point with band energies (8 atoms, 780 k-points, bands at 338 k-points, spin-polarised): 25 s on 16 vCPUs (AMD EPYC).", "Together these used 61 vCPU-minutes."]}}